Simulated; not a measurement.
{"formula": "Cs3Br2F", "space_group": "Cmcm", "property": "effective masses", "method": {"name": "r²SCAN+rVV10 without spin–orbit coupling or phonons, as the bare bands' conductivity masses, averaged over each edge's carriers at 300 K", "program": "The DFT code and BoltzTraP2 26.3.1", "known_error": "In our tests against HSE06 with spin–orbit coupling, r²SCAN's mean masses were 8% off for the electrons of 12 semiconductors and 13% off for the holes of nine, which were mostly too light."}, "notes": ["A carrier's mass is the harmonic mean over directions.", "The distance to the next band is the least at one k-point, among the states within 0.1 eV of the edge.", "Values are capped at 50 mₑ. A heavier mass is only rough, and the interpolation's noise can make it far too light.", "The remaining notes are on the crystal's structure and ground state.", "The gap of a halide in r²SCAN+rVV10 is typically 25 to 35% too narrow, by our tests."], "values": {"electron_mass_mₑ": 0.46, "electron_masses_by_direction_mₑ": {"along c": 0.37, "along a": 0.52, "along b": 0.56}, "electron_density_of_states_mass_mₑ": 0.46, "effective_density_of_conduction_states_at_300_K_per_cm3": 7.8e+18, "conduction_bottom_at": "Γ", "distance_to_the_next_conduction_band_eV": 0.83, "hole_mass_mₑ": 2.1, "hole_masses_by_direction_mₑ": {"along c": 0.72, "along a": 22, "along b": "over 50"}, "hole_density_of_states_mass_mₑ": 4.9, "effective_density_of_valence_states_at_300_K_per_cm3": 2.7e+20, "valence_top_at": "Γ", "distance_to_the_next_valence_band_eV": 0.25}, "structure": {"cell": {"a": 4.566, "b": 24.963, "c": 8.174}, "sites": [["Cs", "4c", 0, 0.2171, 0.25], ["Cs", "8f", 0, 0.4175, 0.0111], ["Br", "4c", 0, 0.0065, 0.25], ["Br", "4c", 0, 0.8303, 0.25], ["F", "4c", 0, 0.6535, 0.25]], "relaxed_in": "r²SCAN+rVV10", "starting_structure": "a calculated one from the Alexandria database"}, "ground_state": {"method": "r²SCAN+rVV10", "program": "dft", "energy_above_hull_meV_per_atom": 49, "magnetic_order": "none"}, "notes_on_the_results": {"notes": ["Holes, whose edge lies at Γ: 0.72 mₑ along c, 21.8 along a and 30000 along b, with a harmonic mean of 2.10. Their density-of-states mass, with all bands and valleys, is 4.87 mₑ. At the edge's own wavevector, the next band lies 0.35 eV lower. Among the states within 0.1 eV of the edge, that vertical distance falls to about 0.25 eV."]}, "run_times": {"this_property": ["r²SCAN+rVV10 single point with band energies, 5 runs (12 atoms, 20 k-points): from 5 s (bands at 30 k-points) to 28 s (bands at 320 k-points) on 16 vCPUs, summing to 72 s.", "r²SCAN+rVV10 single point with band energies (12 atoms, 20 k-points, bands at 1 k-point): 7 s on 4 vCPUs (Intel Xeon).", "BoltzTraP2, band interpolation and Boltzmann transport (12 atoms, 8 bands, 453 irreducible k-points): 3 s on 4 vCPUs (AMD EPYC).", "Together these used 20 vCPU-minutes."]}}